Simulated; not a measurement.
{"formula": "Mg2Pd8Pt3", "space_group": "P-1", "property": "plasma frequency and Fermi velocity", "method": {"name": "r²SCAN", "program": "The DFT code and BoltzTraP2 26.3.1", "known_error": "In our tests on 28 metals, its plasma frequencies missed the measured ones by 13% in the median and were mostly too high, most of all in the magnets Fe and FeSn, at 1.7 and 2.6 times the measured."}, "notes": ["The sums over the Fermi surface are at 300 K, without spin–orbit coupling. The plasma frequency is Drude's, unscreened. All electrons are taken to have one mean free path λ, which isn't calculated. Correlations that make electrons heavier are left out."], "caution": "Some of these results are doubtful; see the notes after them.", "values": {"plasma_frequency_eV": 2.94, "rms_fermi_velocity_1e5_m_per_s": 1.98, "resistivity_times_mean_free_path_1e-16_ohm_m2": 13.6, "lowest_plasma_frequency_eV": 2.48, "highest_plasma_frequency_eV": 3.25, "resistivity_times_mean_free_path_along_best_axis_1e-16_ohm_m2": 12.1, "resistivity_times_mean_free_path_along_worst_axis_1e-16_ohm_m2": 17.1}, "structure": {"cell": {"a": 4.775, "b": 6.239, "c": 7.315, "alpha": 94.76, "beta": 108.27, "gamma": 105.1}, "sites": [["Mg", "2i", 0.1541, 0.3085, 0.7693], ["Pd", "2i", 0.082, 0.1581, 0.3881], ["Pd", "2i", 0.2299, 0.4596, 0.1526], ["Pd", "2i", 0.3085, 0.6172, 0.5402], ["Pd", "2i", 0.4631, 0.9222, 0.3076], ["Pt", "1a", 0, 0, 0], ["Pt", "2i", 0.3845, 0.7723, 0.9235]], "relaxed_in": "r²SCAN", "starting_structure": "a calculated one from the Alexandria database"}, "ground_state": {"method": "r²SCAN", "program": "dft", "energy_above_hull_meV_per_atom": 32, "magnetic_order": "none"}, "notes_on_the_results": {"notes": ["The plasma frequency is 3.25 eV at 15° from the normal to the ac plane, 3.04 at 10° from the normal to the ab plane and 2.48 at 13° from a, with a root mean square of 2.94. On their own k-mesh, these sums have 1.28 states per eV and atom at the Fermi level.", "The resistivity times λ is 12.1 × 10⁻¹⁶ Ω m² at 18° from the normal to the ac plane, 12.5 at 19° from the normal to the ab plane and 17.1 at 20° from [1−1−1], with a harmonic mean of 13.6.", "A check of the slopes at some points suggests that the interpolation makes the plasma frequency about 4% too low."]}, "run_times": {"this_property": ["r²SCAN single point with band energies, 30 runs (13 atoms, 240 k-points): from 26 s to 1.8 min (both of those: bands at 735 k-points) on 16 vCPUs, summing to 19 min.", "BoltzTraP2, band interpolation and Boltzmann transport, 3 runs (13 atoms, 11 bands): from 7 s (212 irreducible k-points) to 22 s (1,464 irreducible k-points) on 4 vCPUs (AMD EPYC), summing to 40 s.", "BoltzTraP2, band interpolation and Boltzmann transport, 2 runs (13 atoms, 11 bands): 46 s (4,202 irreducible k-points) and 6.4 min (11,762 irreducible k-points) on 32 vCPUs.", "Together these used 8.9 vCPU-hours."]}}